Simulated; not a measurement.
{"formula": "TaCo2", "space_group": "Fd-3m", "property": "magnetic ground state among collinear orders", "method": {"name": "r²SCAN", "program": "dft", "known_error": "On metals of V to Ni other than oxides and halides in our tests, it told rightly whether a magnet has a net moment or is an antiferromagnet in 82 of 96, made strong magnets' net moments 14% too large on average, and gave moments to 13 of 22 that have no magnetic order. Its competing phases and elements may have used any of our builds. Put on one zero, their energies agreed within 0.13 meV per atom in nine of ten, but about one magnetic run in fifty ended in another state."}, "notes": ["The moments are spins alone, and a site's is that within a sphere whose radius is about 0.4 of its atom's shortest bond.", "The values with spin–orbit coupling rest on a further run, with no atom moved and the spins started along c. All the others leave it out.", "The polarisation is averaged over about 0.1 eV.", "Moments that are too large can reverse the polarisation's sign, as they do in iron.", "A real form can lie above another if it is made at high pressure or temperature. DFT can also misrank two forms, as r²SCAN puts rutile above anatase, and hcp Co above bcc.", "r²SCAN puts the magnetic metals Cr, Fe and Co too low in energy beside many of their compounds, so one that has been made can seem unstable, most of all where that element is among its competing phases.", "In our tests r²SCAN made most magnetic metals' net moments too large, a few by over half. A weak moment can be several times too large, and even a large one may not be real."], "caution": "Some of these results are doubtful; see the notes after them.", "structure": {"origin_choice": 2, "cell": {"a": 6.754}, "sites": [["Ta", "8a", 0.125, 0.125, 0.125], ["Co", "16d", 0.5, 0.5, 0.5]], "relaxed_in": "r²SCAN", "starting_structure": "a measured one from the Crystallography Open Database"}, "values": {"magnetic_order": "ferromagnetic", "kind_of_order_is_decided_in_this_method": true, "net_moment_μB_per_formula_unit": 3.13, "magnetisation_T": 0.95, "site_moments_μB": {"Ta": 0.23, "Co": 1.52}, "spin_polarisation_at_fermi_level_percent": 28, "with_spin_orbit": {"sizes_of_spin_moments_μB": {"Ta": 0.21, "Co": 1.51}, "net_spin_moment_μB_per_formula_unit": 3.09}, "without_it_on_the_same_k_points": {"sizes_of_spin_moments_μB": {"Ta": 0.22, "Co": 1.51}, "net_spin_moment_μB_per_formula_unit": 3.11}, "list_of_orders": [{"order": "parallel spins", "energy_meV_per_magnetic_atom": 0}, {"order": "spins opposed in 1/4 of the Co–Co pairs at 2.39 Å and half at 4.14 Å", "energy_meV_per_magnetic_atom": 62}, {"order": "spins opposed in 2/3 of the Co–Co pairs at 2.39 Å and 2/3 at 4.14 Å (1.2 μB on Co)", "energy_meV_per_magnetic_atom": 71}, {"order": "spins opposed in 2/3 of the Co–Co pairs at 2.39 Å and 1/3 at 4.14 Å", "energy_meV_per_magnetic_atom": 75}]}, "ground_state": {"method": "r²SCAN", "program": "dft", "energy_above_hull_meV_per_atom": 34}, "notes_on_the_results": {"notes": ["By their coarse meshes of k-points, the list's energies can be several meV off.", "Another structure of this formula, one built by analogy in space group I4/mmm, lies 12 meV per atom below the crystal.", "This is the lowest state found from six collinear starts. The list's distances and energies, per Co, are from rougher runs with fewer k-points, on the structure relaxed from parallel spins. With the two compared states relaxed and with the full k-points, the best other state (spins opposed in 2/3 of the pairs at 2.39 Å and 2/3 at 4.14 Å) lies 35 meV per Co higher. The list leaves out further states, from +93 up.", "The best other state, which lay at +71 meV per Co in the rougher runs, has relaxed into a structure that differs from the ground state's by a strain of up to 4.5%. A start with parallel spins that is relaxed from there reaches no clearly lower form."]}}